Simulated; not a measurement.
{"formula": "YbPdGe2", "space_group": "Immm", "property": "plasma frequency and Fermi velocity", "method": {"name": "r²SCAN", "program": "The DFT code and BoltzTraP2 26.3.1", "known_error": "In our tests on 28 metals, its plasma frequencies missed the measured ones by 13% in the median and were mostly too high, most of all in the magnets Fe and FeSn, at 1.7 and 2.6 times the measured."}, "notes": ["BoltzTraP2 interpolated the bands from 793 irreducible k-points. The sums over the Fermi surface are at 300 K, without spin–orbit coupling. The plasma frequency is Drude's, unscreened. All electrons are taken to have one mean free path λ, which isn't calculated. Correlations that make electrons heavier are left out.", "The remaining notes are on the crystal's structure and ground state.", "r²SCAN binds trivalent Yb too weakly, by about 0.6 eV for each Yb atom beyond its usual error, and divalent YbCl₂ by 0.4, in our tests against measurement. It also puts Yb's filled 4f levels too high, which narrows the gap of a compound of divalent Yb or closes it."], "caution": "The crystal's structure or ground state is in some doubt; see the notes after the results.", "structure": {"cell": {"a": 4.344, "b": 8.831, "c": 16.114}, "sites": [["Yb", "4g", 0, 0.2387, 0], ["Yb", "4i", 0, 0, 0.2028], ["Pd", "8l", 0, 0.2497, 0.352], ["Ge", "4i", 0, 0, 0.4236], ["Ge", "4j", 0.5, 0, 0.0749], ["Ge", "8l", 0, 0.3507, 0.1966]], "relaxed_in": "r²SCAN", "starting_structure": "a calculated one from the Materials Project"}, "values": {"plasma_frequency_eV": 2.76, "rms_fermi_velocity_1e5_m_per_s": 3.23, "resistivity_times_mean_free_path_1e-16_ohm_m2": 22.7, "lowest_plasma_frequency_eV": 1.85, "highest_plasma_frequency_eV": 3.79, "resistivity_times_mean_free_path_along_best_axis_1e-16_ohm_m2": 12.6, "resistivity_times_mean_free_path_along_worst_axis_1e-16_ohm_m2": 43.0}, "ground_state": {"method": "r²SCAN", "program": "dft", "energy_above_hull_meV_per_atom": 0, "magnetic_order": "none"}, "notes_on_the_results": {"notes": ["The plasma frequency is 3.79 eV along a, 2.27 along c and 1.85 along b, with a root mean square of 2.76. On their own k-mesh, these sums have 0.54 states per eV and atom at the Fermi level.", "The resistivity times λ is 12.6 × 10⁻¹⁶ Ω m² along a, 34.0 along c and 43.0 along b, with a harmonic mean of 22.7.", "The remaining notes are on the crystal's structure and ground state.", "Learned potentials relaxed some other structures of this formula and put them higher, and DFT didn't calculate them, so one may still be lower.", "Spin–orbit coupling takes the ground state's density of states at the Fermi level from 0.60 to 1.73 per eV per atom. So large a change may come from a sharp peak, and is then unreliable."]}, "run_times": {"this_property": ["r²SCAN single point with band energies, 8 runs (16 atoms, 135 k-points): from 17 s (bands at 60 k-points) to 55 s (bands at 320 k-points) on 16 vCPUs (AMD EPYC), summing to 5.4 min.", "BoltzTraP2, band interpolation and Boltzmann transport, 4 runs (16 atoms, 34 bands): from 9 s (60 irreducible k-points) to 14 s (359 irreducible k-points) on 4 vCPUs (AMD EPYC), summing to 46 s.", "Together these used 90 vCPU-minutes."]}}